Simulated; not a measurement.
{"formula": "Cu2GeS3", "space_group": "Cc", "property": "surface energy and band edges", "of": {"face": "(1 1 0)", "terminations": ["S, with Cu at 0.28 Å, S at 0.90 Å, Cu at 1.16 Å, S at 1.82 Å and Ge at 1.93 Å beneath it as cut", "Cu, with S at 0.26 Å, Cu at 0.92 Å, S at 1.13 Å and Ge at 1.86 Å beneath it as cut"]}, "method": {"name": "r²SCAN on a slab", "program": "dft"}, "notes": ["The cut breaks 12.2 Cu–S (2.28 to 2.30 Å) bonds per nm², for the two new faces together.", "The slab's two sides differ, so its energy and stress are their means, and any pair of numbers is in the order of the terminations.", "The slab is bare and stoichiometric. A learned potential (PET-OMat) chose its cut.", "The remaining notes are on the crystal's structure and ground state.", "r²SCAN puts Cu's and Ag's filled d levels too high, so such a compound's gap is typically 0.6 to 1.1 eV too narrow, and can close."], "caution": "Some of these results are doubtful; see the notes after them.", "structure": {"cell": {"a": 6.423, "b": 11.212, "c": 6.443, "beta": 109.04}, "sites": [["Cu", "4a", 0, 0.0847, 0], ["Cu", "4a", 0.0039, 0.2523, 0.4994], ["Ge", "4a", 0.0199, 0.4125, 0.0187], ["S", "4a", 0.3793, 0.0823, 0.1329], ["S", "4a", 0.3806, 0.2471, 0.626], ["S", "4a", 0.3839, 0.4155, 0.1242]], "relaxed_in": "r²SCAN", "starting_structure": "a calculated one from the Materials Project", "slab": {"atoms": 36, "thickness_A": 16.0, "surface_cell": {"a": 6.44, "b": 6.46, "gamma": 80.7}}}, "values": {"mean_surface_energy_J_per_m2": null, "ionisation_energy_eV": null, "electron_affinity_eV": null}, "ground_state": {"method": "r²SCAN", "program": "dft", "energy_above_hull_meV_per_atom": 9, "magnetic_order": "none"}, "notes_on_the_results": {"notes": ["As cut, the slab seems to have an electric field inside, from a polar cut or from charge that passes between its sides, and it wasn't relaxed. Another termination of this face needn't have one. Such a field tilts a slab's levels, and makes its energy depend on its thickness. So its figures are unreliable, and none is given as a value."], "on_the_method": {"known_error": "None applies, since it gives no value."}}, "run_times": {"this_property": ["The learned potential PET-OMat, screening and relaxations of candidate slabs, 5 runs (at most 128 atoms): from 33 s (1 face) to 10 min (15 faces) on 16 vCPUs (AMD EPYC), summing to 15 min.", "r²SCAN single point, 24 runs: from 22 s (24 atoms, 25 k-points, cell with vacuum) to 17 min (72 atoms, 48 k-points, cell with vacuum) on 16 vCPUs, summing to 81 min.", "r²SCAN single point, 7 runs: from 34 s (12 atoms, 150 k-points) to 63 s (12 atoms, 175 k-points) on 4 vCPUs (AMD EPYC), summing to 5.2 min.", "r²SCAN single point (120 atoms, 40 k-points, cell with vacuum): 25 min on 32 vCPUs (AMD EPYC).", "r²SCAN relaxation in a fixed cell, 6 runs (cell with vacuum): from 60 s (24 atoms, 16 k-points, 5 steps) to 7.1 min (60 atoms, 12 k-points, 5 steps) on 16 vCPUs (AMD EPYC), summing to 18 min.", "r²SCAN single point with band energies, 3 runs (bands at 20 k-points, cell with vacuum): from 1.9 min (36 atoms, 25 k-points) to 6.7 min (60 atoms, 20 k-points) on 16 vCPUs (AMD EPYC), summing to 11 min.", "r²SCAN single point with band energies, 2 runs (12 atoms, bands at 1 k-point): 12 s (80 k-points) and 30 s (100 k-points) on 4 vCPUs (AMD EPYC).", "HSE06 single point with band energies (12 atoms, 80 k-points, bands at 3 k-points): 2.2 min on 16 vCPUs (AMD EPYC).", "HSE06 single point, 3 runs (9 k-points, cell with vacuum): from 3.0 min (24 atoms) to 13 min (36 atoms) on 16 vCPUs (AMD EPYC), summing to 20 min.", "Together these used 53 vCPU-hours.", "These runs were for 8 cuts of its faces together."]}}